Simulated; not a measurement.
{"property": "migration barrier of a dopant or an impurity", "host": "CaF2", "host_structure": "fluorite-type", "guest": "Zn", "defect": "interstitial Zn", "charge": 2, "unpaired_electrons": 0, "choice_of_charge": "A rough first look in r²SCAN tried the charges +2 and 0. This one was taken as the lowest of those over part of the gap. It needn't be the stable one at a given Fermi level.", "definition": "The highest point of the lowest path that was found on which the guest can travel without end in at least one direction, counted from the defect's lowest form (a form is a relaxed local minimum), at a fixed charge and spin. As for diffusion in equilibrium, the path needn't pass through that form, though a guest that starts there has to get out of it first. The guest may take a host atom's site while that atom stays beside it (within 3.3 Å for the lowest form, unless the path has a lower one, and about 4.7 Å on the way, or 0.3 Å more in the larger cell). It leaves out the energy to form the defect, and any trapping at others.", "method": "Plane-wave PAW DFT in our DFT code, on the host's r²SCAN lattice, with the supercell fixed and all atoms free. Forms were relaxed from many starts and joined by climbing-image elastic bands, in r²SCAN at 420 eV, in 81 sites with one mean-value k-point. The search then went on from its low forms and hops in 324 sites with the Γ point. In all it took 89 relaxations and 71 bands in r²SCAN. r²SCAN's barrier is from single points on the deciding structures, at 520 eV with one mean-value k-point. HSE06's adds to each of those the change from r²SCAN to HSE06 in the 81-site cell, where both relaxed the forms and the bands. HSE06 had no search of its own. The barrier has no spin polarisation. Single points at 420 eV, with the searches' k-points, then tested the lowest form and the highest saddle against r²SCAN's triplet and, if that lay under 2.5 eV above, against a start with opposite spins. Warnings about magnetism can come from those. A charged cell has a uniform background, and no correction, which would nearly cancel in a barrier. There is no zero-point, thermal, spin–orbit or added dispersion term.", "known_errors": "Against measured barriers of interstitials, r²SCAN missed 13 in covalent semiconductors, mostly silicon, by 0.11 eV on average (at worst 0.75 too low); 5 of H, Li and He in TiO₂, SnO₂ and In₂O₃ by 0.42 eV on average (at worst 1.15 too low); and 10 loosely measured ones, most in nitrides, by 0.43 eV on average (at worst 1.15 too low). HSE06 did about as well. None was of a halogen or in HfO₂, ZrO₂ or Al₂O₃, and a measured barrier can include trapping or be along a harder direction. The search can miss a lower form or path. A second one, with other random starts and twice the effort, moved 3 of 97 barriers by over 0.1 eV. VASP, on the same structures, came within 0.02 eV of 18 r²SCAN barriers of closed-shell defects in hosts with a gap, on average, and 0.11 at worst.", "migration_barrier_eV": {"r2SCAN": 2.06, "HSE06": 2.0}, "r2SCAN_barrier_is_for_travel": "in all three dimensions", "directions": {"about": "These are r²SCAN's as relaxed, and those by extent count from form A. Directions and planes are in the conventional cell, and stand for their equivalents, which together may span more dimensions than one path does. All but the lowest had a lighter search, and so are upper bounds.", "r2SCAN_barriers_by_extent_of_travel_eV": {"in all three dimensions": 2.06}}, "path": {"about": "Structures and energies here are r²SCAN's as relaxed, before the final single points, and energies count from form A. A letter stands for all of a form's copies by symmetry, and a hop may be taken either way. Up to five of the lowest forms are listed, with those on the path. Other atoms than those named may lie well off their sites.", "forms": {"A": {"r2SCAN_energy_eV": 0.0, "is": "Zn between the sites. Nearest to the guest are 4 F at 2.05 Å and 4 F at 2.29 to 2.32 Å."}, "B": {"r2SCAN_energy_eV": 0.8, "is": "Zn 0.7 Å from a site of Ca, with a displaced Ca atom 3.2 Å from it. Nearest to the guest are 5 F at 1.98 to 2.02 Å."}, "C": {"r2SCAN_energy_eV": 1.94, "is": "Zn 0.8 Å from a site of F, with a displaced F atom 1.9 Å from it. Nearest to the guest are 5 F at 1.88 to 2.08 Å."}, "D": {"r2SCAN_energy_eV": 2.04, "is": "Zn 0.5 Å from a site of F, with a displaced F atom 1.8 Å from it. Nearest to the guest are 4 F at 1.80 to 1.89 Å."}, "E": {"r2SCAN_energy_eV": 2.38, "is": "Zn between the sites, with a displaced F atom 1.9 Å from it, and a host atom on another element's site. Nearest to the guest are 5 F at 1.91 to 1.99 Å and 1 F at 2.24 Å."}}, "hops": [{"hop": 1, "between": ["A", "C"], "largest_moves": "Zn by 1.5 Å, F by 1.4 Å and F by 1.1 Å", "r2SCAN_energies_along_it_eV": [0.0, 0.13, 0.66, 1.57, 1.95, 1.94]}, {"hop": 2, "between": ["C", "C"], "largest_moves": "Zn by 1.3 Å", "r2SCAN_energies_along_it_eV": [1.94, 2.06, 2.05, 2.06, 1.94], "is_the_highest": true}], "a_sequence_of_hops_that_repeats": [1, 2, 1], "at_the_highest_saddle": "Nearest to the guest are 4 F at 1.81 to 1.97 Å."}, "r2SCAN_as_relaxed_by_sites_in_the_supercell_eV": {"81": 2.31, "324": 2.06, "81, for the larger cell's form and saddle": 2.31}, "structures": {"about": "The cells are the host's r²SCAN ones. The atoms are those within 4.5 Å of the guest, in Å from it, as r²SCAN relaxed them. The saddle needn't lie beside the lowest form.", "space_group": "Fm-3m (225)", "conventional_cell_ang": [[5.439, 0.0, 0.0], [0.0, 5.439, 0.0], [0.0, 0.0, 5.439]], "supercell_ang": [[0.0, 0.0, 16.316], [16.316, 0.0, 0.0], [0.0, 16.316, 0.0]], "lowest_form": ["Zn 0.00 0.00 0.00", "F -1.19 1.19 1.17", "F 1.17 1.19 -1.19", "F -1.19 -1.17 -1.19", "F 1.18 -1.18 1.19", "F 1.32 -1.32 -1.33", "F -1.33 -1.32 1.33", "F 1.33 1.33 1.33", "F -1.34 1.34 -1.34", "Ca -0.01 -2.93 0.00", "Ca 2.94 0.01 0.00", "Ca 0.00 0.01 2.94", "Ca -0.01 0.01 -2.94", "Ca -2.94 0.01 -0.01", "Ca -0.01 2.95 -0.01", "F 1.38 -4.03 1.38", "F 4.03 -1.38 1.38", "F 1.38 -1.38 4.03", "F -1.39 -4.02 -1.39", "F 4.03 1.39 -1.39", "F -1.39 1.39 4.03", "F -1.39 -1.38 -4.04", "F 1.38 1.40 -4.04", "F -4.04 -1.38 -1.39", "F -4.04 1.40 1.38", "F -1.39 4.04 1.38", "F 1.38 4.04 -1.39"], "highest_saddle": ["Zn 0.00 0.00 0.00", "F -1.20 1.20 -0.63", "F 1.84 0.35 0.08", "F -0.35 -1.84 0.08", "F -0.33 0.33 1.92", "Ca 1.30 -1.30 1.87", "F -0.32 0.32 -2.62", "Ca 0.99 2.12 -1.51", "Ca -2.12 -1.00 -1.51", "Ca -1.96 1.96 1.44", "F 2.32 -2.32 0.20", "F -0.33 3.32 0.08", "F -3.33 0.33 0.09", "F 2.33 0.53 -2.56", "F -0.53 -2.33 -2.56", "F 2.34 0.36 2.87", "F -0.36 -2.34 2.87", "F 2.35 3.08 0.04", "F -3.09 -2.35 0.04", "Ca 3.68 -0.96 -1.32", "Ca 0.96 -3.68 -1.32", "F 2.25 -2.25 -2.59", "F -0.45 3.03 2.82", "F -3.03 0.45 2.82", "Ca 0.94 -0.94 -4.02", "F -0.44 3.22 -2.74", "F -3.22 0.44 -2.74", "Ca 3.71 1.85 1.51", "Ca -1.85 -3.71 1.51"]}, "warnings_in_any_run_including_those_set_aside": {"cutoff_below_recommended": "The cutoff of 420 eV is below the recommended 500 eV.", "barrier_in_doubt": "The path is highest at an end point, so it has no barrier, to the accuracy of force_tolerance.", "neb_end_point": "The last end point is roughly 0.005 eV above its minimum, with a residual force of 0.0267 eV/Å, so the barrier from this end point is underestimated.", "lost_moment": "An atom or the cell lost its initial magnetic moment."}, "run_times": ["a first look at one charge, with several r²SCAN relaxations side by side, in our DFT code (82 atoms): 128 s on 16 vCPUs (AMD EPYC).", "a stretch of the search, which is many r²SCAN relaxations and elastic bands, in our DFT code, 3 runs (82 to 325 atoms): 1,574 to 6,572 s each on 16 vCPUs (AMD EPYC).", "r²SCAN single point, in our DFT code, 2 runs (82 atoms): 22 to 23 s each on 16 vCPUs (AMD EPYC).", "r²SCAN single point, at the higher cutoff and on the finer mesh, in our DFT code, 6 runs (325 atoms): 145 to 195 s each on 16 vCPUs (AMD EPYC).", "relaxations in r²SCAN and then in HSE06, in our DFT code (82 atoms): 61 s on 16 vCPUs (AMD EPYC).", "elastic bands in r²SCAN and then in HSE06, with their ends' relaxations, in our DFT code, 5 runs (82 atoms): 228 to 418 s each on 16 vCPUs (AMD EPYC).", "HSE06 single point, in our DFT code (82 atoms): 49 s on 16 vCPUs (AMD EPYC).", "r²SCAN single points that test a closed shell against spin-polarised states, in our DFT code, 3 runs (82 to 325 atoms): 56 to 532 s each on 16 vCPUs (AMD EPYC)."]}